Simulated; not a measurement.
{"series": "Capture at the levels of Tc_Si in α-quartz SiO₂", "what_changes": "the charge", "about": "These values are gathered from the members' own records, and the series may have further members that aren't given here. A pair of members is compared in the methods that have both. The methods disagree on it if two put it in opposite orders, each by more than any stated margin, and it's otherwise too close to tell if one is within that margin. Signs are counted likewise. A percentage is null where the mean size is within the margin. Agreement between methods doesn't show that they're right.", "quantities": [{"quantity": "the level above the valence band, in eV", "methods_and_checks": ["DFT, in supercells of 120 to 224 sites, with the screened hybrid HSE06, r²SCAN with 1/ε∞ of exact exchange (DD-r²SCAN), the middle-range hybrid HISS and plain r²SCAN. Each has its own band edges and its own curves, along the line between the two charges' minima. A small v is a vacancy. HSE06's levels passed their lab check, missing 55 measured ones, mostly in Si, Ge and GaN, by 0.13 eV on average (10% of the gap), while HISS's and r²SCAN's failed it. HSE06's differences within a host missed by 0.14 eV, nearly their own mean size, its only three in oxides were about 0.4 eV too shallow, and no gate oxide or silicon nitride was checked."], "members": [{"member": "(+2/+1)", "note": "Its own record has further notes.", "HSE06": 0.68, "DD-r²SCAN": 1.69, "HISS": 0.93}, {"member": "(+1/0)", "note": "Its own record has further notes.", "HSE06": 3.43, "DD-r²SCAN": 4.93, "HISS": 3.87, "r²SCAN": 2.82}, {"member": "(0/-1)", "note": "Its own record has further notes.", "HSE06": 4.98, "DD-r²SCAN": 6.29, "HISS": 5.44, "r²SCAN": 4.27}, {"member": "(-1/-2)", "note": "Its own record has further notes.", "HSE06": 7.16, "DD-r²SCAN": 9.01, "HISS": 7.96, "r²SCAN": 6.21}]}, {"quantity": "the mean of the two charges' relaxation energies, in eV", "methods_and_checks": ["DFT, in supercells of 120 to 224 sites, with the screened hybrid HSE06, r²SCAN with 1/ε∞ of exact exchange (DD-r²SCAN), the middle-range hybrid HISS and plain r²SCAN. Each has its own band edges and its own curves, along the line between the two charges' minima. A small v is a vacancy. These missed their lab check: 20 in HSE06, mostly in GaN, were too large by 0.17 eV on average (53% of their mean), as an offset and not a factor, though changes within a host were good to 28%."], "members": [{"member": "(+2/+1)", "note": "Its own record has further notes. r²SCAN's rests on an extended curve.", "HSE06": 1.16, "DD-r²SCAN": 1.29, "HISS": 1.25, "r²SCAN": 1.05}, {"member": "(+1/0)", "note": "Its own record has further notes.", "HSE06": 1.2, "DD-r²SCAN": 1.29, "HISS": 1.25, "r²SCAN": 1.18}, {"member": "(0/-1)", "note": "Its own record has further notes.", "HSE06": 1.59, "DD-r²SCAN": 1.76, "HISS": 1.7, "r²SCAN": 1.48}, {"member": "(-1/-2)", "note": "Its own record has further notes.", "HSE06": 1.08, "DD-r²SCAN": 1.11, "HISS": 1.09, "r²SCAN": 1.07}], "agreement": {"margin": 0.03, "all methods": {"on_each_member's_sign": {"agree": 4, "disagree": 0}, "on_each_pair's_order": {"agree": 4, "disagree": 0}}, "DD-r²SCAN against HSE06": {"on_each_member's_sign": {"agree": 4, "disagree": 0}, "on_each_pair's_order": {"agree": 5, "disagree": 0}, "mean_difference": 0.105, "mean_absolute_difference_as_percent_of_the_mean_size": 8.3, "mean_absolute_difference_in_changes_between_members_as_percent_of_their_mean_size": 29.3}, "HISS against HSE06": {"on_each_member's_sign": {"agree": 4, "disagree": 0}, "on_each_pair's_order": {"agree": 5, "disagree": 0}, "mean_difference": 0.065, "mean_absolute_difference_as_percent_of_the_mean_size": 5.2, "mean_absolute_difference_in_changes_between_members_as_percent_of_their_mean_size": 21.7}, "r²SCAN against HSE06": {"on_each_member's_sign": {"agree": 4, "disagree": 0}, "on_each_pair's_order": {"agree": 5, "disagree": 0}, "mean_difference": -0.0625, "mean_absolute_difference_as_percent_of_the_mean_size": 5.0, "mean_absolute_difference_in_changes_between_members_as_percent_of_their_mean_size": 24.8}}}, {"quantity": "the classical barrier to capturing an electron, in eV, where the level is in the gap and the curves give one under 2.5", "methods_and_checks": ["DFT, in supercells of 120 to 224 sites, with the screened hybrid HSE06, r²SCAN with 1/ε∞ of exact exchange (DD-r²SCAN), the middle-range hybrid HISS and plain r²SCAN. Each has its own band edges and its own curves, along the line between the two charges' minima. A small v is a vacancy. These missed their lab check: half of 16 in HSE06 were 0.12 to 2.3 eV where the measured activation energy is under 0.09, so a high one doesn't show that the real capture is slow."], "members": [{"member": "(+2/+1)", "note": "Its own record has further notes. HSE06's is over 2.5."}, {"member": "(+1/0)", "note": "Its own record has further notes. HSE06's is over 2.5."}, {"member": "(0/-1)", "note": "Its own record has further notes. HSE06's and HISS's rest on an extended curve."}, {"member": "(-1/-2)", "note": "Its own record has further notes.", "HSE06": 0.04, "DD-r²SCAN": 0.04, "HISS": 0.0}]}, {"quantity": "the classical barrier to capturing a hole, in eV, where the level is in the gap and the curves give one under 2.5", "methods_and_checks": ["DFT, in supercells of 120 to 224 sites, with the screened hybrid HSE06, r²SCAN with 1/ε∞ of exact exchange (DD-r²SCAN), the middle-range hybrid HISS and plain r²SCAN. Each has its own band edges and its own curves, along the line between the two charges' minima. A small v is a vacancy. These missed their lab check: half of 16 in HSE06 were 0.12 to 2.3 eV where the measured activation energy is under 0.09, so a high one doesn't show that the real capture is slow."], "members": [{"member": "(+2/+1)", "note": "Its own record has further notes.", "HSE06": 0.05, "DD-r²SCAN": 0.06, "HISS": 0.02}, {"member": "(+1/0)", "note": "Its own record has further notes."}, {"member": "(0/-1)", "note": "Its own record has further notes. HSE06's and r²SCAN's rest on an extended curve."}, {"member": "(-1/-2)", "note": "Its own record has further notes. HSE06's is over 2.5."}]}]}